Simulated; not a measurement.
{"formula": "Se", "space_group": "C2/m", "property": "spin–orbit splittings at the band edges", "method": {"name": "r²SCAN with spin–orbit coupling", "program": "dft", "known_error": "In our tests on 11 semiconductors with no atom heavier than tellurium, r²SCAN's split-off energies were typically 5% under the measured ones (in Carrier and Wei, arXiv:cond-mat/0403409), while its gaps are usually too narrow, and its spin splittings have had only one test against measurement (Sakano et al., arXiv:1205.3005)."}, "notes": ["The bands, and so the gap, were made self-consistent with spin–orbit coupling, with no atom moved.", "The crystal has an inversion, which with time reversal keeps every level twofold, so no band's spins are split.", "Coordinates of k are in the reciprocal axes of the conventional cell."], "caution": "The crystal's structure or ground state is in some doubt; see the notes after the results.", "structure": {"cell": {"a": 8.136, "b": 3.72, "c": 5.059, "beta": 92.78}, "sites": [["Se", "2a", 0, 0, 0], ["Se", "4i", 0.395, 0, 0.3303]], "relaxed_in": "r²SCAN+rVV10", "starting_structure": "a calculated one from the Alexandria database"}, "values": {"r²SCAN_gap_without_the_coupling_eV": 0.56, "r²SCAN_gap_with_the_coupling_eV": 0.53, "valence_top_at": "zone-boundary point k = (1, 0, 0)", "conduction_bottom_at": "near k = (0.4, 0, −0.2)", "valence_spin_splitting_meV": 0, "valence_spin_splitting_coefficient_α_eV_Å": 0, "conduction_spin_splitting_meV": 0, "conduction_spin_splitting_coefficient_α_eV_Å": 0}, "measured": ["Measured on Se (grey (trigonal), P3121): band gap 1.8 eV.", "Measured on Se (P3121): band gap 1.74 eV."], "ground_state": {"method": "r²SCAN+rVV10", "program": "dft", "energy_above_hull_meV_per_atom": 86, "magnetic_order": "none"}, "notes_on_the_results": {"notes": ["Without the coupling, neither edge is a threefold level that lies clear of the other bands, so no split-off energy is given.", "The remaining notes are on the crystal's structure and ground state.", "Another structure of this formula, a measured one (COD 9008579) in space group P3_221, whose strongest bonds, judged by their lengths, form chains, lies 86 meV per atom below the crystal.", "At its size, the gap in r²SCAN+rVV10 is typically 20 to 40% too narrow, by our tests, and can be under half the real one."]}, "run_times": {"this_property": ["r²SCAN single point, 2 runs (3 atoms): 4 s (120 k-points) and 6 s (480 k-points) on 4 vCPUs (AMD EPYC).", "r²SCAN single point with band energies, 5 runs (3 atoms, 288 k-points): from 5 s (bands at 15 k-points) to 12 s (bands at 469 k-points) on 4 vCPUs (AMD EPYC), summing to 36 s.", "r²SCAN+SOC single point with band energies (3 atoms, 240 k-points, with a search for the band edges over many further k-points): 7 s on 16 vCPUs (AMD EPYC).", "Together these used 4.9 vCPU-minutes."]}}